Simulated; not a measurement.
{"formula": "HoTaO4", "space_group": "C2/c", "property": "point defect", "of": {"defect": "interstitial O"}, "method": {"name": "r²SCAN supercell at one k-point, searched from several starting structures in PBEsol, relaxed in VASP, given its energies by single points in our DFT code, corrected for its size, and set against HSE06's band edges", "program": "VASP 6.6.1 for the supercells' structures, with our DFT code for their energies, our DFT code for the band edges and the permittivity, and pydefect 0.10.1 for the correction", "known_error": "This sort of defect wasn't checked systematically, but donors' levels deeper than 0.1 eV were 0.4 eV from measured ones on average, and anion vacancies' 0.6 eV; formation energies were 0.5 eV off for Schottky and Frenkel pairs, nearly all in halides, and a like calculation of neutral oxygen vacancies was 0.8 eV off. All those tests but the oxygen vacancies' had VASP's energies for the supercells, and not our DFT code's. The cells weren't relaxed again in our DFT code, which would usually change the energies only slightly. A capture's relaxation and emission peak are more sensitive to that."}, "notes": ["Charges from +2 to −2 were calculated, in a supercell of 60 atoms whose images lie 9.8 Å apart. There, at one mean-value k-point, away from Γ, VASP relaxed 17 defect structures with PBEsol, and then, with r²SCAN, the best at each charge that the defect held. A relaxation stops, often at its first step in the second functional, once it is predicted to gain under 4 meV more in the first or 8 meV in the second, and that gain is counted. One that runs out of steps may have up to 50 meV left. The size correction (after Kumagai and Oba) uses a static permittivity of 13 to 29 by axis.", "The remaining notes are on the crystal's structure and ground state.", "Ho is calculated as trivalent, with its 4f electrons held in the core, so their moment and levels are left out. Its PAW file is pslibrary's, regenerated with an added f projector that was set by agreement with VASP.", "The gap in r²SCAN is usually too narrow, but the 4f levels that are left out, above all Pr's and Tb's, can really lie inside a wide gap, and make the real one narrower still.", "The ground state's values with spin–orbit coupling are our DFT code's without it, plus the changes that VASP finds in r²SCAN, since our DFT code can't add it with our PAW files that hold 4f electrons in the core."], "caution": "Some of these results are doubtful; see the notes after them.", "values": {"host_band_gap_eV": 5.72, "stable_charges": [2, 1, 0, -2], "transition_levels": [{"charges": "+2/+1", "above_valence_band_eV": 0.53, "below_conduction_band_eV": 5.19}, {"charges": "+1/0", "above_valence_band_eV": 0.89, "below_conduction_band_eV": 4.83}, {"charges": "0/-2", "above_valence_band_eV": 2.79, "below_conduction_band_eV": 2.92}], "formation_energy_with_fermi_level_at_valence_band_top_eV": {"+2": 1.25, "+1": 1.78, "0": 2.66, "-1": 5.62, "-2": 8.25}, "formation_energy_with_fermi_level_in_mid_gap_eV": 2.54, "growth_for_these_energies": {"favours_the_defect": "most", "chemical_potentials_from_elements_at_0_K_eV": {"O": -1.1}, "in_equilibrium_with": ["O₂ gas at 1000 K and 1 bar"]}, "opposite_growth": {"chemical_potentials_from_elements_at_0_K_eV": {"O": -4.65}, "in_equilibrium_with": ["elemental Ta", "solid Ho₃TaO₇ (structure by analogy)"], "adds_to_formation_energy_eV": 3.55}, "unpaired_electrons": {"+2": 0, "+1": 1, "0": 0, "-2": 0}, "capture_of_a_carrier": {"charge_before": -1, "captures": "hole", "zero_phonon_line_eV": 2.96, "relaxation_energy_eV": 2.05, "mean_phonon_energy_meV": 29, "huang_rhys_factor": 70.9, "classical_barrier_to_nonradiative_capture_eV": 0.1, "emission_peak_if_radiative_eV": 0.91, "emission_width_at_300_K_eV": 0.8}}, "structure": {"cell": {"a": 6.963, "b": 10.901, "c": 5.048, "beta": 130.83}, "sites": [["Ho", "4e", 0, 0.1312, 0.25], ["Ta", "4e", 0, 0.6026, 0.25], ["O", "8f", 0.1587, 0.2894, 0.6604], ["O", "8f", 0.2442, 0.4687, 0.2133]], "relaxed_in": "r²SCAN", "starting_structure": "a calculated one from the Materials Project"}, "ground_state": {"method": "r²SCAN", "program": "our DFT code", "energy_above_hull_meV_per_atom": 0, "magnetic_order_without_4f_moments": "none"}, "notes_on_the_results": {"notes": ["Aligned by the mean electrostatic potential, HSE06's valence-band top lies 0.71 eV below r²SCAN's, and its conduction-band bottom 0.37 eV above r²SCAN's, whose gap is 4.64 eV with the supercell's settings. These values leave out spin–orbit coupling, which narrows the ground state's gap by 0.04 eV. The 4f electrons of Ho are held in the core, so any band edge, level or trapping that they would bring is left out. Unless it is said below, a deep level stays put while those edges move, so its depth changes by that edge's shift.", "The formation energies and levels are from single points in our DFT code with r²SCAN, at the same k-point, on the structures that VASP relaxed: the perfect cell's and the defect's at charges of +2, +1, 0, −1 and −2, and also as the trapped hole distorts it. The elements' energies are our DFT code's too, as the chemical potentials are. The structures, the spins, the orbitals that decide which states count and the relaxation that follows a capture are VASP's. So are r²SCAN's own gap and band edges above, and the energy by which the perfect crystal traps a carrier, which therefore compares only roughly with the energies here. Our DFT code holds the 4f electrons of Ho in the core too, with an f projector that was set by agreement with VASP.", "The level (0/−2) takes more than one electron at once (negative U), and there the charge −1 lies 0.16 eV higher.", "At a charge of −2, it has 1 Ta at 2.01 Å, 3 O at 2.29 to 2.43 Å and 3 Ho at 2.36 to 2.42 Å, and one O atom has moved 1.0 Å away from it. At a charge of 0, it has 1 O at 1.50 Å. At a charge of +1, with one unpaired electron and 79% of the atoms' spin on three O, it has 1 O at 1.41 Å. At a charge of +2, it has 2 O at 1.45 to 1.51 Å.", "From its element at 0 K, whatever else that would form, it costs 1.10 eV less.", "At a charge of −1 the defect can capture a hole from the valence-band top, which frees 2.96 eV. The atoms then move, by 4.3 amu^½ Å in mass-weighted distance, and give 2.05 eV to phonons, so the emission peaks at 0.91 eV. Of that relaxation, 0.33 eV is the correction for the cell's size, mostly for the ions' polarisation beyond it. The motion and its forces are only those within the cell. By the forces that set off that motion, the phonons' mean energy is 29 meV, and so the Huang–Rhys factor is 71. That makes the band 0.57 eV wide at half its height in the cold, and 0.80 eV at 300 K. The two states' parabolas cross 0.10 eV up, which is the classical barrier to capture without light. Any error in HSE06's gap passes into these energies. This capture is at the level (0/−1), 2.96 eV above the valence-band top and 2.76 eV below the conduction-band bottom. That isn't among the levels above, since the state at a charge of −1 misses being stable by 0.16 eV where it comes nearest. In that state, with one unpaired electron and 82% of the atoms' spin on two O, it has 2 Ta at 1.99 to 2.16 Å, 3 O at 2.01 to 2.36 Å and 1 Ho at 2.35 Å, and one O atom has moved 0.8 Å away from it. Stiff modes rule the phonons' mean energy, so the Huang–Rhys factor is a lower bound. The hole is taken from its band's edge, though by this method it first traps itself in this crystal, by 0.45 eV, which would lower the zero-phonon line by as much. In our tests in GaN, this method's emission peaks were 0.15 to 0.9 eV too low.", "O₂ is taken as no richer than at 1000 K and 1 bar, and all else is at 0 K. With the Fermi level less than 1.59 eV below the conduction-band bottom its energy is below zero, so it would form until it had pushed the Fermi level back.", "The level (+2/+1) lies inside r²SCAN's own valence band, and would leave the gap if it moved with that edge to HSE06's. By this method, the last hole at a charge of +2 is bound hardly more deeply, if at all, than one that traps itself in the perfect crystal, which gains 0.45 eV with its self-interaction avoided. So it may belong or pass to the host, and that charge may not be stable. Each charge's spin was chosen at a k-point that splits degenerate levels, and in PBEsol unless another came close there, so a higher one may be the true one. Only its likeliest places were calculated, so a lower one may have been missed. Only the nearest neighbours are listed, so longer bonds may be left out. In such a compound of Ta, HSE06's gap may be too wide as well as too narrow, and the levels' depths err with it. The edges' error also passes into the formation energies of charged states, and of those with a shallow or localised carrier.", "Another form of this crystal is 3 meV per atom lower, so this one may be unstable to a distortion that this supercell can't hold."]}, "run_times": {"this_property": ["Our DFT code, r²SCAN single point (12 atoms, 75 k-points): 6 s on 4 vCPUs (AMD EPYC 9R45).", "Our DFT code, r²SCAN single point, 7 runs (1 k-point): from 3 s (60 atoms) to 21 s (61 atoms, spin-polarised, charged cell) on 16 vCPUs (Intel Xeon), summing to 91 s.", "Our DFT code, HSE06 single point with band energies (12 atoms, 45 k-points, bands at 4 k-points): 52 s on 16 vCPUs (Intel Xeon).", "Our DFT code, r²SCAN single point with band energies (12 atoms, 147 k-points, bands at 4 k-points): 11 s on 4 vCPUs (Intel Xeon 6975P-C).", "Our DFT code, r²SCAN DFPT Γ-point phonons, permittivity and Born charges with their ground state (12 atoms, 75 k-points, 144-point k-mesh for the field's response in a reduced basis, 672-point k-mesh for the sum of the electric susceptibility): 11 min on 4 vCPUs (Intel Xeon 6975P-C).", "pydefect, finite-size charge corrections, 25 runs: 2 to 4 s each on 4 vCPUs (AMD EPYC), summing to 74 s.", "Our DFT code, r²SCAN single point with band energies (12 atoms, 147 k-points, bands at 15 k-points): 7 s on 16 vCPUs (Intel Xeon).", "Its runs, timed or not, include those on the perfect crystal, and any on an element, but not those behind its hull of competing phases."]}}